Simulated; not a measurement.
{"material": "amorphous Sc₀.₈B₀.₂O₁.₅ on GaN", "family": "amorphous insulators on GaN and silicon carbide", "design": {"channel": "GaN", "host": "Sc", "guest": "B", "share": 0.2, "nitrogen": 0}, "what": "band alignment of amorphous Sc₀.₈B₀.₂O₁.₅ on GaN(0001)", "method": "The line-up is the mean of 10 stacks in r²SCAN, and the insulator's edges are the median of 6 vibrating cells in dielectric-dependent PBE0. All were quenched with the learned potential PET-MAD. The channel's edges are HSE06's, with spin–orbit coupling. The code is our DFT code, but for the channel's lattice and spin–orbit shift and the permittivity, which are VASP's. The interfaces are abrupt, with no interlayer. A stack has a gap if r²SCAN gives it over 0.3 eV at its one k-point. The others are averaged in, and the barriers are unsound if they are the majority. VASP is version 6.6.1, in our patched build r9 for the channel, and our patched build r10 for the permittivity. Stacks and cells of the glass are tested by their structures, with limits of our own, and those that fail are left out of the means. A stack fails if no chain of bonds leads through its insulator, if it holds a molecule of N₂, or if it partly crystallised. A cell of the glass fails for either of the last two reasons, and also counts as partly crystallised if neighbouring cations' bond-order vectors q₆ overlap by over 0.5 on average. One with a bond between two anions is also run in r²SCAN on 2×2×2 k-points, and fails unless it has a gap of at least 0.5 eV there. Any that fail several tests are counted under only one. The method's own check against measurements was made without these tests. In 2 of the 6 cells of the glass that count, the conduction edge passes over a different number of empty levels in the snapshot than at rest, so its shift with the vibrations is partly a change of level. PET-MAD gives forces in two ways, as the gradient of its energy and by a quicker direct prediction, which needn't agree with it. The glass alone was quenched with the gradient. The stacks, and the glasses in the method's own check against measurements, were quenched with the direct forces. On average, the middles of the stacks' films are 82% as dense as the glass. The optical permittivity is from r²SCAN in VASP.", "check_against_measurements": {"summary": "Barriers for holes were compared with 18 photoemission values from three groups, mostly of simple oxides on GaN. A change of insulator within one group's values was 0.63 eV off, against 1.03 eV for predicting no change, but among the metal oxides alone it was hardly better than predicting no change. Barriers for electrons failed the same check (1.6 eV off, no better than no change), and oxynitrides, the interface's own dipole and the other properties are unchecked.", "properties": {"barrier for holes": {"bar": "missed, with an error in a change of 0.63 eV, where 0.5 was allowed and predicting no change gives 1.03", "least_change_taken_as_resolved": "0.65 eV"}}, "failed": {"barrier for electrons": "an error in a change of 1.63 eV, against a bar of 0.50 and 1.60 for predicting no change"}}, "known_limit": "Against 12 measured cases on GaN and SiC, ten of this method's conduction edges were within about 0.8 eV, as often high as low. MgO's was about 3 eV too low, and that of an oxide of Al and Ti 1.5 eV too high. So a change in the barrier for electrons between insulators was no better than predicting none.", "caveats": ["By our own rule, a cell is partly crystallised if its cations' strongest Bragg peak is over half a perfect crystal's. Glassy ones have 0.15 to 0.4 of it, and some lie between.", "The hybrid's gaps of these glasses can miss those of real films by about 2 eV either way. Silica's is 9.9 eV against a measured 8.9 (Afanas'ev and Stesmans, 2000), and MgO's barriers on GaN are 2.3 eV for holes and 0.1 for electrons, against a measured 1.2 and 2.8 (Supardan and colleagues, 2019)."], "percent_of_stacks_with_a_gap": 100.0, "channel_gap_ev": 3.154, "values": {"electron_barrier_ev": 2.137, "hole_barrier_ev": 0.993, "insulator_gap_ev": 6.284, "density_g_cm3": 3.402, "optical_permittivity": 3.839}, "standard_errors_of_sampling": {"electron_barrier_ev": 0.104, "hole_barrier_ev": 0.105, "insulator_gap_ev": 0.063, "density_g_cm3": 0.023, "optical_permittivity": 0.026}, "tests_of_the_structures": {"stacks": {"calculated": 10, "passed": 10}, "cells_of_the_glass": {"calculated": 6, "passed": 6}}, "definitions": "The barrier for holes is the channel's valence edge less the insulator's, and that for electrons is the insulator's conduction edge less the channel's. By our own rule, the glass's valence edge passes over one filled level for every 20 anions, which in oxides usually puts it 0.2 to 0.7 eV under the highest, and with nitrogen can put it further. Its conduction edge passes over up to as many empty levels that are spread over fewer than ten atoms.", "run_times": ["r²SCAN and HSE06 on the channel's crystal in our DFT code (4 atoms): 11 s on 16 vCPUs (Intel Xeon).", "melt and quench of the insulator on the channel with PET-MAD, 10 runs (292 atoms): 1,120 to 2,130 s each on 16 vCPUs (AMD EPYC, Intel Xeon).", "r²SCAN relaxation of the stack in our DFT code, 10 runs (382 atoms): 392 to 1,082 s each on 16 vCPUs (AMD EPYC, Intel Xeon).", "melt, quench and vibrations of the glass with PET-MAD, on its energy's gradient, 6 runs (110 atoms): 3,380 to 3,686 s each on 4 vCPUs (AMD EPYC).", "r²SCAN relaxation of the glass in our DFT code, 6 runs (110 atoms): 105 to 406 s each on 16 vCPUs (AMD EPYC, Intel Xeon).", "levels of the glass in our DFT code, once with HSE06 and twice with dielectric-dependent PBE0, 6 runs (110 atoms): 232 to 527 s each on 16 vCPUs (AMD EPYC, Intel Xeon)."]}